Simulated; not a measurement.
{"formula": "Zn2TeS", "space_group": "P-4m2", "property": "relaxed structure and formation energy", "method": {"name": "r²SCAN", "program": "dft", "known_error": "On compounds other than oxides and halides in our tests, it missed measured formation enthalpies by 0.06 eV per atom and volumes by 1.6% on average. Its competing phases and elements may have used any of our builds. Put on one zero, their energies agreed within 0.13 meV per atom in nine of ten, but about one magnetic run in fifty ended in another state."}, "notes": ["A learned potential took the relaxation's first steps, and DFT finished it. No distortion of lower symmetry was looked for, except any that an order of spins or orbitals brings, so the crystal may be unstable against one.", "The values with spin–orbit coupling rest on a further run, with no atom moved. All the others leave it out.", "The hull is built from a list of measured and predicted phases of these elements, in the same method. Most of those were relaxed by a learned potential and then loosely by DFT, which in a few left the potential's cell as it was.", "The formation energy is relative to hcp Zn, trigonal Te and orthorhombic S₈.", "Our list of phases has no other structure of this formula, so none was compared.", "The gap in r²SCAN is typically 20 to 30% too narrow, by our tests.", "With spin–orbit coupling a gap in r²SCAN is usually too narrow, so it needn't be nearer the real one than the gap without."], "structure": {"cell": {"a": 4.081, "c": 5.728}, "sites": [["Zn", "2g", 0, 0.5, 0.2813], ["Te", "1a", 0, 0, 0], ["S", "1c", 0.5, 0.5, 0.5]], "relaxed_in": "r²SCAN", "before_relaxation": {"source": "a calculated one from the Open Quantum Materials Database", "space_group": "P-4m2", "cell": {"a": 4.115, "c": 5.776}, "sites": [["Zn", "2g", 0, 0.5, 0.2815], ["Te", "1a", 0, 0, 0], ["S", "1c", 0.5, 0.5, 0.5]]}}, "values": {"formation_energy_eV_per_atom": -0.707, "energy_above_hull_meV_per_atom": 68, "cohesive_energy_eV_per_atom": 2.75, "band_gap_eV": 1.42, "gap_is_direct": true, "least_direct_gap_eV": 1.42, "density_g_per_cm3": 5.06, "volume_Å3_per_atom": 23.85, "magnetic_order": "none", "formation_energy_with_spin_orbit_eV_per_atom": -0.702, "band_gap_with_spin_orbit_eV": 1.2, "least_direct_gap_with_spin_orbit_eV": 1.2, "dimensions_of_bonding": 3, "is_polar": false, "nearest_neighbours_Å": {"Zn–S": 2.39, "Zn–Te": 2.6}, "neighbours": {"Zn": "2 S at 2.39 Å and 2 Te at 2.60 Å [ZnS₂Te₂ tetrahedron, angles 103 to 117°]", "Te": "4 Zn at 2.60 Å", "S": "4 Zn at 2.39 Å"}, "shortest_distances_of_other_pairs_Å": {"Zn–Zn": 3.82}, "lowest_mixture_of_other_formulas": [{"formula": "ZnS", "space_group": "F-43m", "share_of_atoms": 0.5, "formation_energy_eV_per_atom": -0.982, "structure_is_from": "the Materials Project"}, {"formula": "ZnTe", "space_group": "F-43m", "share_of_atoms": 0.5, "formation_energy_eV_per_atom": -0.568, "structure_is_from": "the Materials Project"}], "energy_above_that_mixture_meV_per_atom": 68}, "measured": ["Measured on ZnS0.5Te0.5 (alloy): band gap 2.36 eV."], "notes_on_the_results": {"notes": ["Through its 2 Te and 2 S, Zn shares corners with 12 Zn (Zn–S/Te–Zn 103 to 117°).", "No moments survive from a start with parallel spins.", "The band gap is direct, at Γ."]}, "run_times": {"relaxation_and_ground_state": ["The learned potential PET-MAD, first guess at the structure, which DFT may not use (4 atoms): 14 s on 4 vCPUs (AMD EPYC).", "r²SCAN single point, 3 runs (4 atoms): from 5 s (64 k-points) to 10 s (96 k-points, spin-polarised) on 4 vCPUs (AMD EPYC), summing to 22 s.", "r²SCAN relaxation (4 atoms, 96 k-points, 4 steps): 7 s on 4 vCPUs (AMD EPYC).", "r²SCAN single point with band energies, 2 runs (4 atoms, 96 k-points): 6 s (bands at 13 k-points) and 7 s (bands at 78 k-points) on 4 vCPUs (AMD EPYC).", "r²SCAN+SOC single point with band energies (4 atoms, 64 k-points, bands at 10 k-points): 9 s on 4 vCPUs (AMD EPYC).", "r²SCAN+SOC single point with band energies (4 atoms, 64 k-points, with a search for the band edges over many further k-points): 9 s on 16 vCPUs (AMD EPYC).", "Together these used 6.7 vCPU-minutes."]}}